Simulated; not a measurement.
{"formula": "BaMg2Si2O7", "space_group": "C2/c", "property": "surface energy and band edges", "of": {"face": "(0 0 1)", "termination": "MgO, with O at 0.65 Å beneath it as cut"}, "method": {"name": "r²SCAN on a slab, with HSE06 for the band edges that are marked so", "program": "dft", "known_error": "In our tests on ten faces, ionisation energies were on average 0.4 eV off in HSE06 and 0.8 in r²SCAN, and up to 1.1 and 1.7 too low (MgO), and seven faces' affinities 0.3 and 0.4 eV off on average, and up to 0.9 and 1.2; the surface energy is untested."}, "notes": ["The band edges are the crystal's own, and leave out the face's states in the gap.", "The cut breaks 8.7 Ba–O (2.75 to 2.83 Å) and 8.7 Mg–O (1.95 to 1.99 Å) bonds per nm², for the two new faces together.", "The slab is bare and stoichiometric. A learned potential (PET-OMat) chose its cut and starting positions, from which r²SCAN relaxed it, with its middle held. A reconstruction may have been missed.", "The remaining notes are on the crystal's structure and ground state.", "The gap in r²SCAN is typically 20 to 30% too narrow, by our tests."], "values": {"surface_energy_J_per_m2": 1.31, "ionisation_energy_eV": 6.33, "electron_affinity_eV": 0.88, "ionisation_energy_hse06_eV": 7.11, "electron_affinity_hse06_eV": 0.63, "gap_at_face_eV": 4.26, "filled_surface_states_above_valence_top_eV": 0.48, "empty_surface_states_below_conduction_bottom_eV": 0.71, "tensile_surface_stress_averaged_over_directions_N_per_m": 0.6, "outer_atoms_move_out_from_slab_middle_A": {"O": 0.12, "Mg": -0.23}}, "structure": {"cell": {"a": 7.245, "b": 12.688, "c": 13.755, "beta": 90.21}, "sites": [["Ba", "8f", 0.1996, 0.0179, 0.1204], ["Mg", "4e", 0, 0.2293, 0.25], ["Mg", "4e", 0, 0.7691, 0.25], ["Mg", "8f", 0.0391, 0.235, 0.5095], ["Si", "8f", 0.1762, 0.3957, 0.6207], ["Si", "8f", 0.2142, 0.3729, 0.1337], ["O", "8f", 0.0049, 0.3204, 0.8654], ["O", "8f", 0.0762, 0.2741, 0.1138], ["O", "8f", 0.0911, 0.483, 0.1204], ["O", "8f", 0.1148, 0.1158, 0.9408], ["O", "8f", 0.1704, 0.1151, 0.2957], ["O", "8f", 0.222, 0.1418, 0.7536], ["O", "8f", 0.2514, 0.1394, 0.486]], "relaxed_in": "r²SCAN", "starting_structure": "a measured one from the Crystallography Open Database", "slab": {"atoms": 96, "thickness_A": 27.5, "surface_cell": {"a": 7.24, "b": 7.31, "gamma": 60.3}}}, "ground_state": {"method": "r²SCAN", "program": "dft", "energy_above_hull_meV_per_atom": 3, "magnetic_order": "none"}, "run_times": {"this_property": ["The learned potential PET-OMat, first guess at the structure, which DFT may not use (48 atoms): 16 s on 4 vCPUs (AMD EPYC).", "The learned potential PET-OMat, screening and relaxations of candidate slabs, 5 runs: from 8 s (at most 128 atoms) to 26 min (at most 200 atoms, 9 faces) on 16 vCPUs, summing to 48 min.", "r²SCAN relaxation in a fixed cell, 8 runs (cell with vacuum): from 31 s (48 atoms, 9 k-points, 7 steps) to 3.1 min (240 atoms, 3 k-points, 7 steps) on 16 vCPUs (AMD EPYC), summing to 14 min.", "r²SCAN single point, 12 runs: from 8 s (48 atoms, 4 k-points, cell with vacuum) to 2.9 min (240 atoms, 6 k-points, cell with vacuum) on 16 vCPUs (AMD EPYC), summing to 13 min.", "r²SCAN single point, 3 runs: from 37 s (48 atoms, 36 k-points) to 2.0 min (96 atoms, 6 k-points, cell with vacuum) on 4 vCPUs (AMD EPYC), summing to 3.3 min.", "r²SCAN single point with band energies, 4 runs (cell with vacuum): from 65 s (96 atoms, 9 k-points, bands at 20 k-points) to 5.7 min (240 atoms, 6 k-points, bands at 11 k-points) on 16 vCPUs (AMD EPYC), summing to 15 min.", "r²SCAN single point with band energies, 2 runs (48 atoms, 12 k-points, bands at 1 k-point): 21 to 24 s each on 4 vCPUs (AMD EPYC).", "HSE06 single point (48 atoms, 12 k-points): 28 s on 16 vCPUs (AMD EPYC).", "HSE06 single point, 4 runs (cell with vacuum): from 41 s (48 atoms, 4 k-points) to 3.2 min (144 atoms, 2 k-points) on 16 vCPUs (AMD EPYC), summing to 8.6 min.", "Together these used 26 vCPU-hours.", "These runs were for 4 cuts of its faces together."]}}